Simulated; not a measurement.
{"formula": "LaInAl", "space_group": "Pnma", "property": "plasma frequency and Fermi velocity", "method": {"name": "r²SCAN", "program": "The DFT code and BoltzTraP2 26.3.1", "known_error": "In our tests on 28 metals, its plasma frequencies missed the measured ones by 13% in the median and were mostly too high, most of all in the magnets Fe and FeSn, at 1.7 and 2.6 times the measured."}, "notes": ["BoltzTraP2 interpolated the bands from 2016 irreducible k-points. The sums over the Fermi surface are at 300 K, without spin–orbit coupling. The plasma frequency is Drude's, unscreened. All electrons are taken to have one mean free path λ, which isn't calculated. Correlations that make electrons heavier are left out.", "These are the figures of the magnetic order that is given, and can change much with that order."], "caution": "The crystal's structure or ground state is in some doubt; see the notes after the results.", "structure": {"cell": {"a": 7.68, "b": 4.654, "c": 8.784}, "sites": [["La", "4c", 0.0027, 0.25, 0.1914], ["In", "4c", 0.1849, 0.25, 0.5848], ["Al", "4c", 0.2989, 0.25, 0.9087]], "relaxed_in": "r²SCAN", "starting_structure": "a calculated one from the Alexandria database"}, "values": {"plasma_frequency_eV": 2.68, "rms_fermi_velocity_1e5_m_per_s": 3.93, "resistivity_times_mean_free_path_1e-16_ohm_m2": 28.4, "lowest_plasma_frequency_eV": 2.63, "highest_plasma_frequency_eV": 2.76, "resistivity_times_mean_free_path_along_best_axis_1e-16_ohm_m2": 27.2, "resistivity_times_mean_free_path_along_worst_axis_1e-16_ohm_m2": 30.8, "spin_polarisation_of_current_percent": 12}, "ground_state": {"method": "r²SCAN", "program": "dft", "energy_above_hull_meV_per_atom": 38, "magnetic_order": "ferromagnetic"}, "notes_on_the_results": {"notes": ["The plasma frequency is 2.76 eV along c, 2.66 along b and 2.63 along a, with a root mean square of 2.68.", "The resistivity times λ is 27.2 × 10⁻¹⁶ Ω m² along b, 27.5 along a and 30.8 along c, with a harmonic mean of 28.4.", "The mean plasma frequency is 2.01 eV for the majority spin and 1.78 eV for the minority spin, which add in squares. In these sums the two spins have 0.21 and 0.26 states per eV and atom, with root-mean-square velocities of 4.41 and 3.50 × 10⁵ m/s. With one relaxation time, the current's spin polarisation is 12%, in favour of the majority spin.", "The remaining notes are on the crystal's structure and ground state.", "DFT often gives a metal weak moments that the real one lacks, so this one's may not be real."]}, "run_times": {"this_property": ["r²SCAN single point with band energies, 10 runs (12 atoms, 320 k-points, spin-polarised): from 18 s (bands at 128 k-points) to 3.1 min (bands at 1,008 k-points) on 16 vCPUs, summing to 11 min.", "BoltzTraP2, band interpolation and Boltzmann transport, 5 runs (12 atoms): from 3 s (13 bands, 54 irreducible k-points) to 30 s (17 bands, 2,016 irreducible k-points) on 4 vCPUs (AMD EPYC), summing to 48 s.", "Together these used 2.9 vCPU-hours."]}}